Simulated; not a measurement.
{"material": "amorphous W₄₀Pb₂₂Te₃₈ oxide", "nominal_atomic_percent": {"O": 68.55, "Pb": 6.92, "Te": 11.95, "W": 12.58}, "how_its_cells_were_made": "The learned potential PET-MAD-S 1.6 cooled 6 melts of about 101 atoms (starting temperature 3700 to 4200 K) at 82 to 92 K/ps, with its pressure corrected to DFT's, to 45% of their starting temperature, and then to 300 K in a few ps. VASP, in r²SCAN+rVV10 without spin, then relaxed each glass's atoms and volume at 0 K. Springs kept the hot anions from pairing. So fast a quench leaves more disorder than a real glass has, and the composition may really crystallise or unmix.", "cells": 6, "density": {"method": "The volume that VASP's r²SCAN+rVV10 gave after the learned potential's quench.", "known_error": "It was 4% from the measured density (root mean square) in 45 oxide glasses and dense films.", "g_per_cm3": 6.54}, "thermal_conductivity": {"method": "Calculated by the harmonic theory of Allen and Feldman, in r²SCAN+rVV10 without spin, by our plane-wave PAW DFT code. That relaxed each cell's atoms again at its volume, to 0.003 eV/Å, and found its force constants by perturbation theory, at 500 eV and Γ. They were interpolated to 4×4×4 wavevectors, with the long-ranged forces of the Born charges. A mode's diffusivity sums its couplings to the others by the heat flux, and we gave that sum's delta function a Gaussian's standard deviation of 0.89 to 0.97 meV, which is four spacings of the lower half of the modes. The modes have Bose–Einstein statistics, and the structure is frozen at every temperature. Anharmonicity, the long free paths of sound waves, any electrons' heat and a film's interfaces are left out.", "known_error": "It usually reads low, and it failed its check on films. For about 55 bulk oxide glasses at room temperature, it gave a median 0.8 of the measured value, and 0.65 to 1.1 for eight in ten. About a quarter of those were measured as diffusivities, which we multiplied by our own heat capacities. For 19 oxide and nitride films the median was 0.8 too, but that range was 0.5 to 1.6, and it predicted the changes between one laboratory's films no better than assuming none. In–Zn and In–Ga–Zn oxides read 0.45 to 0.75, and no oxide of Hf or Zr could be checked. Other temperatures are nearly unchecked, and the cold values can be much lower still, as Si₃N₄'s was at 100 K.", "numerical_tests": "In tests on three to fourteen oxide cells each, other k-points, a higher cutoff or HSE06 moved the value at 300 K by under 2%. Twice the atoms moved Al₂O₃'s by 2%, and SiO₂'s by −1 ± 8%. VASP's force constants, with our own sum, agreed within 3% in two cells.", "cautions": ["Some of these results are doubtful; see the notes after them."], "at_300_k_w_per_m_k": 0.418, "its_standard_error_over_the_cells": 0.02, "by_cell_at_300_k_w_per_m_k": {"1": 0.373, "2": 0.373, "3": 0.387, "4": 0.438, "5": 0.501, "6": 0.434}, "thermal_diffusivity_at_300_k_mm2_per_s": 0.213, "by_temperature_w_per_m_k": {"100 K": 0.252, "150 K": 0.316, "200 K": 0.36, "250 K": 0.393, "300 K": 0.418, "400 K": 0.451, "500 K": 0.471, "600 K": 0.484}, "notes_on_the_results": {"cautions": ["In cells 4, 5 and 6, some interpolated modes away from Γ are imaginary, and are left out."]}}, "minimum_thermal_conductivity": {"method": "Cahill and Pohl's formula, for comparison, with the speeds of sound from Voigt's averages of VASP's r²SCAN+rVV10 elastic constants. For those a learned potential proposed how the ions follow a strain.", "known_error": "For about 75 oxides and nitrides, the value at 300 K was a median 1.0 times the measured one, and 0.7 to 1.6 for eight in ten. Such cells' Young's moduli average about a fifth under the measured ones, so the speeds are probably a tenth low.", "longitudinal_and_transverse_speeds_km_per_s": [2.76, 1.54], "at_300_k_w_per_m_k": 0.49, "at_high_temperature_w_per_m_k": 0.51}, "thermodynamics": {"method": "Our harmonic sums over the same r²SCAN+rVV10 modes of our DFT code, at constant volume.", "known_error": "They weren't checked against measurements. They leave out anharmonicity, expansion, the glass transition and the configurational entropy.", "heat_capacity_j_per_g_k": {"100 K": 0.157, "150 K": 0.21, "200 K": 0.248, "250 K": 0.278, "300 K": 0.3, "400 K": 0.33, "500 K": 0.348, "600 K": 0.36}, "vibrational_entropy_at_300_k_j_per_k_and_mole_of_atoms": 25.2, "zero_point_energy_mev_per_atom": 65.0}, "vibrations": {"method": "Our sums over the same harmonic r²SCAN+rVV10 modes and Allen–Feldman diffusivities of our DFT code, with the cells pooled. A participation ratio is 1 where all atoms share a mode's energy equally.", "known_error": "They weren't checked against measurements. In four cells of various glasses, VASP's wavenumbers agreed within about 5 cm⁻¹ (root mean square). So small a cell describes the lowest band poorly, and overstates a localised mode's participation ratio.", "columns": ["per cent of the modes", "their mean diffusivity in mm²/s", "per cent of the conductivity at 300 K", "their mean participation ratio at Γ", "per cent of the infrared intensity at Γ, by the Born charges of every cell"], "by_wavenumber_per_cm": {"0 to 100": [19.9, 0.305, 37.0, 0.25, 3.2], "100 to 200": [18.0, 0.191, 20.2, 0.34, 6.0], "200 to 300": [14.8, 0.202, 16.5, 0.32, 10.0], "300 to 400": [14.7, 0.185, 13.4, 0.29, 11.0], "400 to 500": [7.4, 0.091, 3.0, 0.13, 5.7], "500 to 600": [3.3, 0.067, 0.8, 0.06, 9.5], "600 to 700": [5.8, 0.195, 3.2, 0.11, 22.6], "700 to 800": [6.1, 0.24, 3.4, 0.14, 17.9], "800 to 900": [5.4, 0.228, 2.2, 0.15, 11.2], "900 to 1000": [4.1, 0.045, 0.3, 0.06, 2.7], "1000 to 1100": [0.4, 0.005, 0.0, 0.03, 0.2]}}, "dielectric_response": {"method": "Perturbation theory in r²SCAN+rVV10 by our DFT code, on a shifted 2×2×2 mesh, with the ions' part from the harmonic modes at Γ. One soft mode can dominate that part in a cell, so these are medians over every cell.", "known_error": "These weren't themselves checked against measurements. In 356 oxide cells both constants were a median 2% above those of a method in VASP, whose static constant erred by about 25% against measured oxides. That one was 1.6 to 1.8 times too high for five of nine films with much La or Zr, and only 0.4 to 0.6 of the four highest measured constants, those of Nb₂O₅, SrTa₂O₆, LaLuO₃ and a bismuth borate.", "electronic_dielectric_constant": 4.17, "static_dielectric_constant": 20.8, "mean_born_charges_e": {"O": -2.07, "Pb": 3.47, "Te": 4.42, "W": 5.15}}, "run_times": ["r²SCAN+rVV10 relaxation, perturbation theory with a field and Allen–Feldman sums in our DFT code, 6 runs (98 to 102 atoms): 725 to 1,014 s each on 16 vCPUs (AMD EPYC)."]}